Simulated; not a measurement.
{"formula": "YZn5", "space_group": "P6/mmm", "property": "plasma frequency and Fermi velocity", "method": {"name": "r²SCAN", "program": "The DFT code and BoltzTraP2 26.3.1", "known_error": "In our tests on 28 metals, its plasma frequencies missed the measured ones by 13% in the median and were mostly too high, most of all in the magnets Fe and FeSn, at 1.7 and 2.6 times the measured."}, "notes": ["BoltzTraP2 interpolated the bands from 432 irreducible k-points. The sums over the Fermi surface are at 300 K, without spin–orbit coupling. The plasma frequency is Drude's, unscreened. All electrons are taken to have one mean free path λ, which isn't calculated. Correlations that make electrons heavier are left out."], "structure": {"cell": {"a": 5.266, "c": 4.133}, "sites": [["Y", "1a", 0, 0, 0], ["Zn", "2c", "1/3", "2/3", 0], ["Zn", "3g", 0.5, 0, 0.5]], "relaxed_in": "r²SCAN", "starting_structure": "a calculated one from the Materials Project"}, "values": {"plasma_frequency_eV": 5.31, "rms_fermi_velocity_1e5_m_per_s": 7.89, "resistivity_times_mean_free_path_1e-16_ohm_m2": 14.2, "lowest_plasma_frequency_eV": 5.08, "highest_plasma_frequency_eV": 5.75, "resistivity_times_mean_free_path_along_best_axis_1e-16_ohm_m2": 13.0, "resistivity_times_mean_free_path_along_worst_axis_1e-16_ohm_m2": 14.9}, "ground_state": {"method": "r²SCAN", "program": "dft", "energy_above_hull_meV_per_atom": 0, "magnetic_order": "none"}, "notes_on_the_results": {"notes": ["The plasma frequency is 5.08 eV in the ab plane and 5.75 along c, with a root mean square of 5.31.", "The resistivity times λ is 14.9 × 10⁻¹⁶ Ω m² in the ab plane and 13.0 along c, with a harmonic mean of 14.2."]}, "run_times": {"this_property": ["r²SCAN single point with band energies, 4 runs (6 atoms, 640 k-points): from 7 s (bands at 72 k-points) to 21 s (bands at 320 k-points) on 4 vCPUs, summing to 63 s.", "r²SCAN single point with band energies (6 atoms, 640 k-points, bands at 432 k-points): 7 s on 16 vCPUs (AMD EPYC).", "BoltzTraP2, band interpolation and Boltzmann transport, 3 runs (6 atoms, 5 bands): from 8 s (72 irreducible k-points) to 13 s (432 irreducible k-points) on 4 vCPUs (AMD EPYC), summing to 29 s.", "Together these used 8.0 vCPU-minutes."]}}